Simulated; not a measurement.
{"series": "Core levels of the products of the adsorption of CO on amorphous SiO₂", "what_changes": "how the surface is ended", "about": "These values are gathered from the members' own records, and the series may have further members that aren't given here. A pair of members is compared in the methods that have both. The methods disagree on it if two put it in opposite orders, each by more than any stated margin, and it's otherwise too close to tell if one is within that margin. Signs are counted likewise. A percentage is null where the mean size is within the margin. Agreement between methods doesn't show that they're right.", "quantities": [{"quantity": "C 1s binding energy from the clean face's vacuum level, in eV", "methods_and_checks": ["Plane-wave PAW DFT in VASP 6.6.1, as the difference of total energies with and without a core hole, corrected on a surface for the hole's periodic images. Each functional takes the same structure, which r²SCAN+rVV10 in our DFT code relaxed, mostly from a learned potential's proposal. Each element's binding energies are tied to one measured line, so the functionals' agreement on their size shows little, and it's their changes between members that test them. The runs have a frozen core, and on our test molecules r²SCAN's 2p shifts of Al, Si, P and S were on average 6 to 7% larger than all-electron PySCF's, by up to 0.6 eV, and some metals' were off by as large a share or more. A small shift whose initial- and final-state parts nearly cancel can be off by a larger one. A member with unlike atoms of an element gives the sort that its note names. Unless the quantity names an element, that atom can be of another element from one member to the next, as the one that binds comes first. Outside metals each face has its own zero, its vacuum level, so a change of binding energy between faces includes that of their potentials, and spectra wouldn't show it as it stands. Members can differ in their site and coverage, and their own records have the known errors."], "members": [{"member": "amorphous SiO₂ with 2.1 OSiMe₃ and 2.1 OH per nm²", "note": "1s of C in CO, bonded to O, and to C and Si of the surface; its own record has a doubt; its sort is unchecked against measurements. Its energy was slow to settle, probably as electrons drifted into a level that the hole pulls down, so every functional's value may include some or all of that transfer.", "r²SCAN": 291.59, "HSE06": 291.76, "PBEsol": 291.58}, {"member": "dried amorphous SiO₂, with strained, exposed Si and 1.4 free OH per nm²", "note": "1s of C in CO, bonded to O, and to O and Si of the surface; its own record has a doubt; its sort is unchecked against measurements. Its energy was slow to settle, probably as electrons drifted into a level that the hole pulls down, so every functional's value may include some or all of that transfer.", "r²SCAN": 294.43, "HSE06": 294.72, "PBEsol": 294.34}], "agreement": {"margin": 0.1, "all methods": {"on_each_member's_sign": {"agree": 2, "disagree": 0}, "on_each_pair's_order": {"agree": 1, "disagree": 0}}, "HSE06 against r²SCAN": {"on_each_member's_sign": {"agree": 2, "disagree": 0}, "on_each_pair's_order": {"agree": 1, "disagree": 0}, "mean_difference": 0.23, "mean_absolute_difference_as_percent_of_the_mean_size": 0.1, "mean_absolute_difference_in_changes_between_members_as_percent_of_their_mean_size": 4.2}, "PBEsol against r²SCAN": {"on_each_member's_sign": {"agree": 2, "disagree": 0}, "on_each_pair's_order": {"agree": 1, "disagree": 0}, "mean_difference": -0.05, "mean_absolute_difference_as_percent_of_the_mean_size": 0.0, "mean_absolute_difference_in_changes_between_members_as_percent_of_their_mean_size": 2.8}}}, {"quantity": "shift from free CO's C bonded to O, in eV", "methods_and_checks": ["Plane-wave PAW DFT in VASP 6.6.1, as the difference of total energies with and without a core hole, corrected on a surface for the hole's periodic images. Each functional takes the same structure, which r²SCAN+rVV10 in our DFT code relaxed, mostly from a learned potential's proposal. Each element's binding energies are tied to one measured line, so the functionals' agreement on their size shows little, and it's their changes between members that test them. The runs have a frozen core, and on our test molecules r²SCAN's 2p shifts of Al, Si, P and S were on average 6 to 7% larger than all-electron PySCF's, by up to 0.6 eV, and some metals' were off by as large a share or more. A small shift whose initial- and final-state parts nearly cancel can be off by a larger one. A member with unlike atoms of an element gives the sort that its note names. Unless the quantity names an element, that atom can be of another element from one member to the next, as the one that binds comes first. Outside metals each face has its own zero, its vacuum level, so a change of binding energy between faces includes that of their potentials, and spectra wouldn't show it as it stands. Members can differ in their site and coverage, and their own records have the known errors."], "members": [{"member": "amorphous SiO₂ with 2.1 OSiMe₃ and 2.1 OH per nm²", "note": "1s of C in CO, bonded to O, and to C and Si of the surface; counted from free CO's C bonded to O; its own record has a doubt; its sort is unchecked against measurements. Its energy was slow to settle, probably as electrons drifted into a level that the hole pulls down, so every functional's value may include some or all of that transfer.", "r²SCAN": -4.75, "HSE06": -4.75, "PBEsol": -4.81}, {"member": "dried amorphous SiO₂, with strained, exposed Si and 1.4 free OH per nm²", "note": "1s of C in CO, bonded to O, and to O and Si of the surface; counted from free CO's C bonded to O; its own record has a doubt; its sort is unchecked against measurements. Its energy was slow to settle, probably as electrons drifted into a level that the hole pulls down, so every functional's value may include some or all of that transfer.", "r²SCAN": -1.91, "HSE06": -1.79, "PBEsol": -2.05}], "agreement": {"margin": 0.1, "all methods": {"on_each_member's_sign": {"agree": 2, "disagree": 0}, "on_each_pair's_order": {"agree": 1, "disagree": 0}}, "HSE06 against r²SCAN": {"on_each_member's_sign": {"agree": 2, "disagree": 0}, "on_each_pair's_order": {"agree": 1, "disagree": 0}, "mean_difference": 0.06, "mean_absolute_difference_as_percent_of_the_mean_size": 1.8, "mean_absolute_difference_in_changes_between_members_as_percent_of_their_mean_size": 4.2}, "PBEsol against r²SCAN": {"on_each_member's_sign": {"agree": 2, "disagree": 0}, "on_each_pair's_order": {"agree": 1, "disagree": 0}, "mean_difference": -0.1, "mean_absolute_difference_as_percent_of_the_mean_size": 3.0, "mean_absolute_difference_in_changes_between_members_as_percent_of_their_mean_size": 2.8}}}, {"quantity": "O 1s binding energy from the clean face's vacuum level, in eV", "methods_and_checks": ["Plane-wave PAW DFT in VASP 6.6.1, as the difference of total energies with and without a core hole, corrected on a surface for the hole's periodic images. Each functional takes the same structure, which r²SCAN+rVV10 in our DFT code relaxed, mostly from a learned potential's proposal. Each element's binding energies are tied to one measured line, so the functionals' agreement on their size shows little, and it's their changes between members that test them. The runs have a frozen core, and on our test molecules r²SCAN's 2p shifts of Al, Si, P and S were on average 6 to 7% larger than all-electron PySCF's, by up to 0.6 eV, and some metals' were off by as large a share or more. A small shift whose initial- and final-state parts nearly cancel can be off by a larger one. A member with unlike atoms of an element gives the sort that its note names. Unless the quantity names an element, that atom can be of another element from one member to the next, as the one that binds comes first. Outside metals each face has its own zero, its vacuum level, so a change of binding energy between faces includes that of their potentials, and spectra wouldn't show it as it stands. Members can differ in their site and coverage, and their own records have the known errors."], "members": [{"member": "amorphous SiO₂ with 2.1 OSiMe₃ and 2.1 OH per nm²", "note": "1s of O in CO, bonded to C; its sort is unchecked against measurements", "r²SCAN": 536.55, "HSE06": 536.57, "PBEsol": 536.6}, {"member": "dried amorphous SiO₂, with strained, exposed Si and 1.4 free OH per nm²", "note": "1s of O in CO, bonded to C; its sort is unchecked against measurements", "r²SCAN": 538.08, "HSE06": 538.13, "PBEsol": 538.12}], "agreement": {"margin": 0.1, "all methods": {"on_each_member's_sign": {"agree": 2, "disagree": 0}, "on_each_pair's_order": {"agree": 1, "disagree": 0}}, "HSE06 against r²SCAN": {"on_each_member's_sign": {"agree": 2, "disagree": 0}, "on_each_pair's_order": {"agree": 1, "disagree": 0}, "mean_difference": 0.035, "mean_absolute_difference_as_percent_of_the_mean_size": 0.0, "mean_absolute_difference_in_changes_between_members_as_percent_of_their_mean_size": 2.0}, "PBEsol against r²SCAN": {"on_each_member's_sign": {"agree": 2, "disagree": 0}, "on_each_pair's_order": {"agree": 1, "disagree": 0}, "mean_difference": 0.045, "mean_absolute_difference_as_percent_of_the_mean_size": 0.0, "mean_absolute_difference_in_changes_between_members_as_percent_of_their_mean_size": 0.7}}}, {"quantity": "shift from free CO's O bonded to C, in eV", "methods_and_checks": ["Plane-wave PAW DFT in VASP 6.6.1, as the difference of total energies with and without a core hole, corrected on a surface for the hole's periodic images. Each functional takes the same structure, which r²SCAN+rVV10 in our DFT code relaxed, mostly from a learned potential's proposal. Each element's binding energies are tied to one measured line, so the functionals' agreement on their size shows little, and it's their changes between members that test them. The runs have a frozen core, and on our test molecules r²SCAN's 2p shifts of Al, Si, P and S were on average 6 to 7% larger than all-electron PySCF's, by up to 0.6 eV, and some metals' were off by as large a share or more. A small shift whose initial- and final-state parts nearly cancel can be off by a larger one. A member with unlike atoms of an element gives the sort that its note names. Unless the quantity names an element, that atom can be of another element from one member to the next, as the one that binds comes first. Outside metals each face has its own zero, its vacuum level, so a change of binding energy between faces includes that of their potentials, and spectra wouldn't show it as it stands. Members can differ in their site and coverage, and their own records have the known errors."], "members": [{"member": "amorphous SiO₂ with 2.1 OSiMe₃ and 2.1 OH per nm²", "note": "1s of O in CO, bonded to C; counted from free CO's O bonded to C; its sort is unchecked against measurements", "r²SCAN": -6.11, "HSE06": -6.04, "PBEsol": -6.14}, {"member": "dried amorphous SiO₂, with strained, exposed Si and 1.4 free OH per nm²", "note": "1s of O in CO, bonded to C; counted from free CO's O bonded to C; its sort is unchecked against measurements", "r²SCAN": -4.57, "HSE06": -4.47, "PBEsol": -4.62}], "agreement": {"margin": 0.1, "all methods": {"on_each_member's_sign": {"agree": 2, "disagree": 0}, "on_each_pair's_order": {"agree": 1, "disagree": 0}}, "HSE06 against r²SCAN": {"on_each_member's_sign": {"agree": 2, "disagree": 0}, "on_each_pair's_order": {"agree": 1, "disagree": 0}, "mean_difference": 0.085, "mean_absolute_difference_as_percent_of_the_mean_size": 1.6, "mean_absolute_difference_in_changes_between_members_as_percent_of_their_mean_size": 1.9}, "PBEsol against r²SCAN": {"on_each_member's_sign": {"agree": 2, "disagree": 0}, "on_each_pair's_order": {"agree": 1, "disagree": 0}, "mean_difference": -0.04, "mean_absolute_difference_as_percent_of_the_mean_size": 0.7, "mean_absolute_difference_in_changes_between_members_as_percent_of_their_mean_size": 1.3}}}, {"quantity": "shift from the substrate's own line, of a surface atom that the species has changed, in eV", "methods_and_checks": ["Plane-wave PAW DFT in VASP 6.6.1, as the difference of total energies with and without a core hole, corrected on a surface for the hole's periodic images. Each functional takes the same structure, which r²SCAN+rVV10 in our DFT code relaxed, mostly from a learned potential's proposal. Each element's binding energies are tied to one measured line, so the functionals' agreement on their size shows little, and it's their changes between members that test them. The runs have a frozen core, and on our test molecules r²SCAN's 2p shifts of Al, Si, P and S were on average 6 to 7% larger than all-electron PySCF's, by up to 0.6 eV, and some metals' were off by as large a share or more. A small shift whose initial- and final-state parts nearly cancel can be off by a larger one. A member with unlike atoms of an element gives the sort that its note names. Unless the quantity names an element, that atom can be of another element from one member to the next, as the one that binds comes first. Outside metals each face has its own zero, its vacuum level, so a change of binding energy between faces includes that of their potentials, and spectra wouldn't show it as it stands. Members can differ in their site and coverage, and their own records have the known errors."], "members": [{"member": "amorphous SiO₂ with 2.1 OSiMe₃ and 2.1 OH per nm²", "note": "2p3/2 of surface Si bonded to O and 2 C, and to C of the species; its sort is unchecked against measurements", "r²SCAN": -2.55, "HSE06": -2.54, "PBEsol": -2.38}, {"member": "dried amorphous SiO₂, with strained, exposed Si and 1.4 free OH per nm²", "note": "1s of surface O bonded to Si, and to C of the species; its sort is unchecked against measurements", "r²SCAN": 0.24, "HSE06": 0.25, "PBEsol": 0.27}], "agreement": {"margin": 0.1, "all methods": {"on_each_member's_sign": {"agree": 2, "disagree": 0}, "on_each_pair's_order": {"agree": 1, "disagree": 0}}, "HSE06 against r²SCAN": {"on_each_member's_sign": {"agree": 2, "disagree": 0}, "on_each_pair's_order": {"agree": 1, "disagree": 0}, "mean_difference": 0.01, "mean_absolute_difference_as_percent_of_the_mean_size": 0.7, "mean_absolute_difference_in_changes_between_members_as_percent_of_their_mean_size": 0.0}, "PBEsol against r²SCAN": {"on_each_member's_sign": {"agree": 2, "disagree": 0}, "on_each_pair's_order": {"agree": 1, "disagree": 0}, "mean_difference": 0.1, "mean_absolute_difference_as_percent_of_the_mean_size": 7.2, "mean_absolute_difference_in_changes_between_members_as_percent_of_their_mean_size": 5.0}}}]}